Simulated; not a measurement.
{"formula": "Sr4LaCo5O15", "space_group": "C2", "property": "magnetic ground state among collinear orders", "method": {"name": "r²SCAN+U (U = 2.3 eV on Co)", "program": "dft", "known_error": "On oxides and halides with a U in our tests, it told rightly whether a magnet has a net moment or is an antiferromagnet in 158 of 184, missed measured ordered moments by 0.3 μB on average, and gave an order to 10 of 11 that really have none. Its competing phases and elements may have used one too. Put on one zero, their energies agreed within 0.13 meV per atom in nine of ten, but about one magnetic run in fifty ended in another state."}, "notes": ["The moments are spins alone, and a site's is that within a sphere whose radius is about 0.4 of its atom's shortest bond.", "A label such as Co1 counts that element's sites, in the structure's order.", "With a U, an order of the d orbitals can distort a crystal far more than it really does."], "caution": "Some of these results are doubtful; see the notes after them.", "values": {"magnetic_order": "antiferromagnetic", "kind_of_order_is_decided_in_this_method": false, "net_moment_μB_per_formula_unit": 0.0, "site_moments_μB": {"Co1": [2.24, -2.24], "Co3": [2.59, -2.59], "Co2": [2.48, -2.48], "O1": [0.06, -0.06], "O8": [0.18, -0.18], "O4": [0.2, -0.2], "O7": [0.17, -0.17], "O2": [0.04, -0.04], "O6": [0.12, -0.12], "O5": [0.03, -0.03]}, "list_of_orders": [{"order": "parallel spins", "energy_meV_per_magnetic_atom": 0}, {"order": "the ground state's order (spins opposed in none of the Co2–Co2 pairs at 3.79 Å, all of the Co2–Co3 pairs at 3.79 Å, none of the Co1–Co3 pairs at 3.79 Å and all of the Co3–Co3 pairs at 3.88 Å)", "energy_meV_per_magnetic_atom": 5.9}, {"order": "spins opposed in all of the Co2–Co2 pairs at 3.79 Å, none of the Co2–Co3 pairs at 3.79 Å, none of the Co1–Co3 pairs at 3.79 Å and none of the Co3–Co3 pairs at 3.88 Å", "energy_meV_per_magnetic_atom": 13.5}, {"order": "spins opposed in all of the Co2–Co2 pairs at 3.79 Å, all of the Co2–Co3 pairs at 3.79 Å, all of the Co1–Co3 pairs at 3.79 Å and all of the Co3–Co3 pairs at 3.88 Å", "energy_meV_per_magnetic_atom": 181}]}, "structure": {"cell": {"a": 16.251, "b": 5.473, "c": 6.669, "beta": 105.31}, "sites": [["Sr", "4c", 0.0981, 0, 0.4041], ["Sr", "4c", 0.1987, 0.4994, 0.8022], ["La", "2a", 0, 0.4963, 0], ["Co", "2b", 0, 0.5002, 0.5], ["Co", "4c", 0.1009, 0.9986, 0.9015], ["Co", "4c", 0.2006, 0.4981, 0.3028], ["O", "2a", 0, 0.9883, 0], ["O", "4c", 0.0473, 0.2517, 0.7087], ["O", "4c", 0.0488, 0.7419, 0.7133], ["O", "4c", 0.0941, 0.502, 0.4126], ["O", "4c", 0.142, 0.2516, 0.1037], ["O", "4c", 0.1484, 0.7347, 0.1155], ["O", "4c", 0.1977, 0.9955, 0.8178], ["O", "4c", 0.248, 0.2733, 0.4957]], "relaxed_in": "r²SCAN+U (U = 2.3 eV on Co)", "starting_structure": "a calculated one from the Materials Project"}, "ground_state": {"method": "r²SCAN+U", "program": "dft", "energy_above_hull_meV_per_atom": 46}, "notes_on_the_results": {"notes": ["By their coarse meshes of k-points, the list's energies can be several meV off.", "The crystal's relaxation began in space group C2/m with 25 atoms in the primitive cell, and didn't keep that symmetry.", "The magnetic order is undecided, since the lowest states are too close to rank with confidence. One of them has a net moment of 16.0 μB per formula unit, and the values are for another. Spins are opposed in all of the Co2–Co3 pairs at 3.82 Å and in none of the Co1–Co3 pairs at 3.82 Å. The pairs that O bridges at over 140° are Co–O–Co at 3.82 Å (175 to 178°), half opposed; Co–O–Co at 3.84 Å (176 to 177°), 2/3 opposed; and Co–O–Co at 3.87 Å (171 to 175°), all parallel.", "This is the lowest state found from 36 collinear starts. The list's distances and energies, per Co, are from rougher runs with fewer k-points, on one structure close to the final one. With the two compared states relaxed and with the full k-points, this state lies 2.8 meV per Co below parallel spins. The list leaves out further states, from +37 up.", "The electrons with a U may settle in several states, and this is the lowest that a search found in this cell. The orbitals with a U have less symmetry than the starting structure, and the atoms were free to follow.", "The crystal comes out as a metal with its U, which suits insulators: a U favours moments, and an order of charges or orbitals that would open a gap can be missed."]}}